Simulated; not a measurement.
{"formula": "TaO(PO4)", "space_group": "Pnma", "property": "Raman spectrum", "method": {"name": "harmonic modes at Γ, from force constants, Born charges and Raman tensors by perturbation theory in r²SCAN, with Placzek's formula for a powder's areas at 532 nm and 300 K, off resonance", "program": "The DFT code, with our own scripts for the modes, their symmetries and their areas", "known_error": "In our tests on 40 insulators, half of 110 measured Raman lines were met within 1.4%, and nine in ten within 7%; none of those crystals had an imaginary mode at Γ."}, "notes": ["Strongest means of largest area. Widths aren't calculated, and a narrow line may stand taller.", "Only a few kinds of bond are examined in naming a mode's motion, so it may also stretch others.", "Wavevectors q are in the reciprocal axes of the conventional cell.", "The values leave out spin–orbit coupling.", "The remaining notes are on the crystal's structure and ground state.", "In a wide-gap oxide of Ti, V, Nb, Ta, Mo or W, the gap in r²SCAN is typically 0 to 15% below the measured edge of absorption, by our tests."], "caution": "Some of these results are doubtful; see the notes after them.", "structure": {"cell": {"a": 11.329, "b": 5.366, "c": 6.721}, "sites": [["Ta", "4c", 0.0625, 0.25, 0.1684], ["P", "4c", 0.346, 0.25, 0.9724], ["O", "4a", 0, 0, 0], ["O", "4c", 0.215, 0.25, 0.0295], ["O", "4c", 0.4186, 0.25, 0.1647], ["O", "8d", 0.1278, 0.5155, 0.3533]], "relaxed_in": "r²SCAN", "starting_structure": "a calculated one from the Materials Project"}, "values": {"lines_allowed_by_symmetry": 36, "strongest_line_cm-1": null, "strongest_line_percent_of_area": null, "strongest_line_efficiency_1e-9_per_cm_per_sr": null, "total_efficiency_1e-9_per_cm_per_sr": null, "lines": [{"frequency_cm-1": 62, "symmetry": "B2g", "area_percent_of_strongest": null, "kinetic_energy_and_motion": "O 76%, Ta 22%; turns PO₄ groups"}, {"frequency_cm-1": 73, "symmetry": "B1g", "area_percent_of_strongest": null, "kinetic_energy_and_motion": "O 100%; turns PO₄ groups"}, {"frequency_cm-1": 112, "symmetry": "B3g", "area_percent_of_strongest": null, "kinetic_energy_and_motion": "O 86%; turns PO₄ groups"}, {"frequency_cm-1": 115, "symmetry": "B1g", "area_percent_of_strongest": null, "kinetic_energy_and_motion": "O 81%; turns PO₄ groups"}, {"frequency_cm-1": 120, "symmetry": "Ag", "area_percent_of_strongest": null, "kinetic_energy_and_motion": "Ta 83%"}, {"frequency_cm-1": 142, "symmetry": "B3g", "area_percent_of_strongest": null, "kinetic_energy_and_motion": "O 93%; turns PO₄ groups"}, {"frequency_cm-1": 158, "symmetry": "Ag", "area_percent_of_strongest": null, "kinetic_energy_and_motion": "O 85%"}, {"frequency_cm-1": 184, "symmetry": "B2g", "area_percent_of_strongest": null, "kinetic_energy_and_motion": "Ta 57%, O 28%, P 15%"}, {"frequency_cm-1": 211, "symmetry": "B3g", "area_percent_of_strongest": null, "kinetic_energy_and_motion": "O 56%, Ta 38%"}, {"frequency_cm-1": 226, "symmetry": "Ag", "area_percent_of_strongest": null, "kinetic_energy_and_motion": "O 53%, Ta 41%"}, {"frequency_cm-1": 242, "symmetry": "B1g", "area_percent_of_strongest": null, "kinetic_energy_and_motion": "Ta 71%, O 27%"}, {"frequency_cm-1": 249, "symmetry": "B2g", "area_percent_of_strongest": null, "kinetic_energy_and_motion": "Ta 76%, O 19%"}, {"frequency_cm-1": 262, "symmetry": "B1g", "area_percent_of_strongest": null, "kinetic_energy_and_motion": "O 69%, Ta 18%"}, {"frequency_cm-1": 270, "symmetry": "Ag", "area_percent_of_strongest": null, "kinetic_energy_and_motion": "Ta 50%, O 45%"}, {"frequency_cm-1": 274, "symmetry": "B3g", "area_percent_of_strongest": null, "kinetic_energy_and_motion": "Ta 52%, O 46%"}, {"frequency_cm-1": 295, "symmetry": "B2g", "area_percent_of_strongest": null, "kinetic_energy_and_motion": "O 68%, Ta 23%"}, {"frequency_cm-1": 325, "symmetry": "Ag", "area_percent_of_strongest": null, "kinetic_energy_and_motion": "O 70%, Ta 18%; shifts PO₄ groups"}, {"frequency_cm-1": 361, "symmetry": "B2g", "area_percent_of_strongest": null, "kinetic_energy_and_motion": "O 66%, P 20%; shifts PO₄ groups"}, {"frequency_cm-1": 409, "symmetry": "B3g", "area_percent_of_strongest": null, "kinetic_energy_and_motion": "O 99%; bends PO₄ groups"}, {"frequency_cm-1": 418, "symmetry": "Ag", "area_percent_of_strongest": null, "kinetic_energy_and_motion": "O 97%; bends PO₄ groups"}, {"frequency_cm-1": 423, "symmetry": "B1g", "area_percent_of_strongest": null, "kinetic_energy_and_motion": "O 100%; bends PO₄ groups"}, {"frequency_cm-1": 424, "symmetry": "B2g", "area_percent_of_strongest": null, "kinetic_energy_and_motion": "O 96%; bends PO₄ groups"}, {"frequency_cm-1": 580, "symmetry": "Ag", "area_percent_of_strongest": null, "kinetic_energy_and_motion": "O 55%, P 44%; bends PO₄ groups"}, {"frequency_cm-1": 589, "symmetry": "B2g", "area_percent_of_strongest": null, "kinetic_energy_and_motion": "O 57%, P 40%; bends PO₄ groups"}, {"frequency_cm-1": 590, "symmetry": "B3g", "area_percent_of_strongest": null, "kinetic_energy_and_motion": "O 59%, P 39%; bends PO₄ groups"}, {"frequency_cm-1": 596, "symmetry": "B1g", "area_percent_of_strongest": null, "kinetic_energy_and_motion": "O 61%, P 36%; bends PO₄ groups"}, {"frequency_cm-1": 606, "symmetry": "Ag", "area_percent_of_strongest": null, "kinetic_energy_and_motion": "O 55%, P 39%; bends PO₄ groups"}, {"frequency_cm-1": 614, "symmetry": "B2g", "area_percent_of_strongest": null, "kinetic_energy_and_motion": "O 58%, P 41%; bends PO₄ groups"}, {"frequency_cm-1": 995, "symmetry": "Ag", "area_percent_of_strongest": null, "kinetic_energy_and_motion": "O 64%, P 36%; stretches P–O antisymmetrically"}, {"frequency_cm-1": 1021, "symmetry": "B2g", "area_percent_of_strongest": null, "kinetic_energy_and_motion": "O 65%, P 35%; stretches P–O antisymmetrically"}, {"frequency_cm-1": 1028, "symmetry": "Ag", "area_percent_of_strongest": null, "kinetic_energy_and_motion": "O 67%, P 33%; stretches P–O antisymmetrically"}, {"frequency_cm-1": 1046, "symmetry": "B3g", "area_percent_of_strongest": null, "kinetic_energy_and_motion": "O 63%, P 37%; stretches P–O antisymmetrically"}, {"frequency_cm-1": 1048, "symmetry": "B1g", "area_percent_of_strongest": null, "kinetic_energy_and_motion": "O 62%, P 38%; stretches P–O antisymmetrically"}, {"frequency_cm-1": 1108, "symmetry": "B2g", "area_percent_of_strongest": null, "kinetic_energy_and_motion": "O 98%; stretches P–O symmetrically"}, {"frequency_cm-1": 1138, "symmetry": "Ag", "area_percent_of_strongest": null, "kinetic_energy_and_motion": "O 100%; stretches P–O symmetrically"}, {"frequency_cm-1": 1240, "symmetry": "B2g", "area_percent_of_strongest": null, "kinetic_energy_and_motion": "O 69%, P 31%; stretches P–O antisymmetrically"}], "optical_modes_by_where_symmetry_allows_them": {"Raman": "11Ag + 7B1g + 11B2g + 7B3g", "infrared": "13B1u + 9B2u + 13B3u", "neither Raman nor infrared": "10Au"}, "mean_electronic_permittivity": 3.41}, "ground_state": {"method": "r²SCAN", "program": "dft", "energy_above_hull_meV_per_atom": 0, "magnetic_order": "none"}, "notes_on_the_results": {"notes": ["By the unsettled areas, the line of largest area, at 1046 cm⁻¹ and of symmetry B3g, has an efficiency of 98.5 × 10⁻⁹ per cm and steradian, and 17% of the area of all the lines. Together, they have 588 × 10⁻⁹ per cm and steradian.", "The line at 270 cm⁻¹ is 73% as strong as the strongest, so the calculation's error could make them change places.", "No strongest line or area counts as a value, since the structure is unstable as calculated.", "In the vibration at 1046 cm⁻¹, with the largest move of an atom taken as 0.1 Å, the first-order changes of length include −0.16 to +0.16 Å for P–O (1.52 to 1.53 Å long) and −0.10 to +0.10 Å for Ta–O (1.89 to 2.03 Å long, and changing most at 2.03).", "For the three strongest lines by the unsettled areas, the sites with at least 15% of the kinetic energy are: O4 (62%) and P (37%) in the B3g line at 1046 cm⁻¹; Ta (50%) and O2 (33%) in the Ag line at 270 cm⁻¹; Ta (52%) and O2 (33%) in the B3g line at 274 cm⁻¹. An element's sites are numbered in the structure's order.", "The Raman tensors hadn't quite settled with the k-points and the real-space grids. The DFT code bounds their error by 15% of the largest entry, and a strength goes as their square.", "An imaginary frequency means that in r²SCAN the crystal would distort along that vibration. Moving the atoms along the vibration at 47i cm⁻¹ would lower the space group to P2_12_12_1.", "An imaginary mode, Au at 47i cm⁻¹, isn't Raman-active, and so isn't among the lines.", "Its harmonic spectrum, by frozen waves, has a mode of 52i cm⁻¹ at q = (1/2, 0, 1/2), so the crystal may distort at 0 K, and all of this is for the undistorted structure.", "The remaining notes are on the crystal's structure and ground state.", "The crystal's relaxation began in space group P2_1/m with 28 atoms in the primitive cell, and ended within 0.03 Å of the higher symmetry of space group Pnma."]}, "run_times": {"this_property": ["r²SCAN DFPT Γ-point phonons, permittivity and Born charges with their ground state (28 atoms, 24 k-points, 192-point k-mesh for the field's response in a reduced basis): 13 min on 16 vCPUs (AMD EPYC).", "r²SCAN DFPT Raman tensors and χ⁽²⁾ with their ground state, 2 runs (28 atoms, 144-point k-mesh for the field's response in a reduced basis): 33 min (18 k-points) and 38 min (32 k-points) on 16 vCPUs (AMD EPYC).", "Together these used 22 vCPU-hours."]}}